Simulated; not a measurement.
{"formula": "CdAlSbPo", "space_group": "R3m", "property": "Mössbauer parameters", "of": {"nucleus": "121Sb"}, "method": {"name": "r²SCAN+rVV10", "program": "dft", "known_error": "In our tests its isomer shifts missed 16 measured ones by 0.5 mm/s on average, and its quadrupole couplings missed 83 measured ones of various elements, three of them Sb's, by 10% in the median."}, "notes": ["The parameters are for atoms at rest. Velocities are for the γ ray of 37.13 keV. The coupling is eQVzz, for the ground level's tabulated quadrupole moment Q of −543 mb (Stone, IAEA, INDC(NDS)-0833, 2021).", "The isomer shift is against InSb, from the density at the nucleus by a straight line that is fitted to the measured shifts of 16 sites. In our tests that line put InSb itself at +0.47 mm/s, and not at zero. How well it ranks similar crystals hasn't been tested.", "Spin–orbit coupling is left out, which can move the gradients at and beside Sb and Po. In our tests it moved some heavy elements' by next to nothing, and Bi's in Bi₂Se₃ by over half.", "The remaining notes are on the crystal's structure and ground state.", "Nearly all the compounds of Po from which the hull is built are copies of like elements' compounds, so a missing competing phase is likelier than usual.", "Without spin–orbit coupling, the gap in r²SCAN+rVV10 of a compound of Pb, Bi or Po can be far wider than the real one, as it is in PbTe and Bi₂Te₃.", "With spin–orbit coupling a gap in r²SCAN+rVV10 is usually too narrow, so it needn't be nearer the real one than the gap without."], "structure": {"cell": {"a": 4.49, "c": 22.643}, "sites": [["Cd", "3a", 0, 0, 0], ["Al", "3a", 0, 0, 0.4902], ["Sb", "3a", 0, 0, 0.1224], ["Po", "3a", 0, 0, 0.6113]], "relaxed_in": "r²SCAN+rVV10", "starting_structure": "a guess, made by putting other elements into another crystal's structure, with its cell estimated from like compounds, by learned potentials and a fit to DFT's volumes"}, "values": {"sites": {"Sb": {"isomer_shift_mm_per_s": 1.17, "quadrupole_coupling_mm_per_s": 1.54, "Vzz_1e21_V_per_m2": -3.51, "asymmetry": 0, "Vzz_axis": "along c (towards a neighbouring Cd)"}}}, "ground_state": {"method": "r²SCAN+rVV10", "program": "dft", "energy_above_hull_meV_per_atom": 43, "magnetic_order": "none"}, "notes_on_the_results": {"notes": ["By Löwdin's projections, Sb's valence shell holds 1.51 s and 3.82 p electrons, of which the p orbital along the axis of Vzz holds 1.42 electrons, and the two across it 1.20 each on average. These counts move charge from anions to cations, so they compare only between sites with like neighbours, and to about 0.03 electron. In our tests such counts followed large changes of a gradient, but not always those of about 10%. In a few test crystals an s electron was worth about −19 mm/s of shift, and a p electron +1."]}, "run_times": {"this_property": ["r²SCAN+rVV10 single point with electric field gradients (4 atoms, 338 k-points): 18 s on 4 vCPUs (Intel Xeon).", "r²SCAN+rVV10 single point (4 atoms, 338 k-points): 35 s on 4 vCPUs (Intel Xeon).", "Together these used 3.5 vCPU-minutes."]}}